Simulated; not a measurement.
{"formula": "YTi2Pd9", "space_group": "P4/mmm", "property": "plasma frequency and Fermi velocity", "method": {"name": "r²SCAN", "program": "The DFT code and BoltzTraP2 26.3.1", "known_error": "In our tests on 28 metals, its plasma frequencies missed the measured ones by 13% in the median and were mostly too high, most of all in the magnets Fe and FeSn, at 1.7 and 2.6 times the measured."}, "notes": ["BoltzTraP2 interpolated the bands from 300 irreducible k-points. The sums over the Fermi surface are at 300 K, without spin–orbit coupling. The plasma frequency is Drude's, unscreened. All electrons are taken to have one mean free path λ, which isn't calculated. Correlations that make electrons heavier are left out."], "values": {"plasma_frequency_eV": 3.26, "rms_fermi_velocity_1e5_m_per_s": 6.69, "resistivity_times_mean_free_path_1e-16_ohm_m2": 32.5, "lowest_plasma_frequency_eV": 3.18, "highest_plasma_frequency_eV": 3.29, "resistivity_times_mean_free_path_along_best_axis_1e-16_ohm_m2": 30.9, "resistivity_times_mean_free_path_along_worst_axis_1e-16_ohm_m2": 36.3}, "structure": {"cell": {"a": 3.966, "c": 11.852}, "sites": [["Y", "1a", 0, 0, 0], ["Ti", "2g", 0, 0, 0.3362], ["Pd", "1c", 0.5, 0.5, 0], ["Pd", "2e", 0, 0.5, 0.5], ["Pd", "2h", 0.5, 0.5, 0.3401], ["Pd", "4i", 0, 0.5, 0.1814]], "relaxed_in": "r²SCAN", "starting_structure": "a calculated one from the Alexandria database"}, "ground_state": {"method": "r²SCAN", "program": "dft", "energy_above_hull_meV_per_atom": 0, "magnetic_order": "none"}, "notes_on_the_results": {"notes": ["The plasma frequency is 3.29 eV in the ab plane and 3.18 along c, with a root mean square of 3.26. On their own k-mesh, these sums have 0.14 states per eV and atom at the Fermi level.", "The resistivity times λ is 30.9 × 10⁻¹⁶ Ω m² in the ab plane and 36.3 along c, with a harmonic mean of 32.5."]}, "run_times": {"this_property": ["r²SCAN single point with band energies (12 atoms, 256 k-points, bands at 56 k-points): 17 s on 4 vCPUs (AMD EPYC).", "r²SCAN single point with band energies, 4 runs (12 atoms, 256 k-points): from 11 s (bands at 126 k-points) to 30 s (bands at 320 k-points) on 16 vCPUs (AMD EPYC), summing to 82 s.", "BoltzTraP2, band interpolation and Boltzmann transport, 3 runs (12 atoms): from 5 s (6 bands, 56 irreducible k-points) to 8 s (7 bands, 126 irreducible k-points) on 4 vCPUs (AMD EPYC), summing to 20 s.", "Together these used 24 vCPU-minutes."]}}